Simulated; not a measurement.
{"formula": "Cd", "space_group": "P6_3/mmc", "property": "the elastic constants, and the bulk, shear and Young's moduli, in a hybrid", "method": {"name": "small strains in a hybrid, starting from the crystal as relaxed in PBE0", "program": "dft", "run_in": "PBE0", "as_run": ["The DFT code strained the relaxed crystal in PBE0. Its stresses are corrected for a coarse k-mesh by runs of r²SCAN. r²SCAN has next to no gap there, so that correction is rough. With unscreened exchange a metal's shear constants may be further off."], "by_quantity": ["bulk modulus: PBE0, Hill's mean"], "in_general": "The crystal is strained slightly along each independent direction, in the hybrid that relaxed it and its own magnetic order. Each cell's atoms are relaxed on a coarse k-mesh, and r²SCAN's change of stress on a fine one corrects for that, except in a magnetic or correlated insulator, or where a strain nearly closes r²SCAN's gap. The moduli are Hill's means at 0 K. The DFT code relaxes the crystal and each strained cell's atoms, and gives the stresses. Our own scripts combine them and fit the constants."}, "caution": "Some of these results are doubtful; see the notes after them.", "structure": {"cell": {"a": 3.017, "c": 5.571}, "sites": [["Cd", "2c", "1/3", "2/3", 0.25]], "relaxed_in": "PBE0", "starting_structure": "a measured one from the Crystallography Open Database"}, "values": {"bulk_modulus_in_GPa": 52, "shear_modulus_in_GPa": 33, "Young's_modulus_in_GPa": 82}, "notes_on_the_results": {"notes": ["The DFT code strained the relaxed crystal in PBE0. Its stresses are corrected for a coarse k-mesh by runs of r²SCAN. r²SCAN has next to no gap there, so that correction is rough. With unscreened exchange a metal's shear constants may be further off.", "Elastic constants in GPa (atoms relaxed under strains of about 2%, x along a and y in the plane of a and b): C₁₁ = 125, C₁₂ = 33.6, C₁₃ = 33.3, C₃₃ = 54.1, C₄₄ = 30.5.", "A polycrystal, by Hill's mean: bulk modulus 51.9 GPa, shear modulus 32.9 GPa, Young's modulus 81.5 GPa, Poisson's ratio 0.24.", "With 1,800 k-points on the coarse mesh in place of 1,183, the bulk and shear moduli are 51.5 and 29.1 GPa, and single strains' stiffnesses move by up to 25%.", "Held at the hybrid's lattice and not its own, and with its atoms relaxed, r²SCAN gives a bulk modulus of 47.5 GPa and a shear modulus of 17.8 GPa."], "on_the_method": {"caveats": ["With 1,800 k-points on the coarse mesh in place of 1,183, the bulk and shear moduli are 51.5 and 29.1 GPa, and single strains' stiffnesses move by up to 25%."]}}, "run_times": {"this_calculation": ["r²SCAN relaxation in a fixed cell for the elastic constants, 5 runs (2 atoms, 10,935 k-points): from 4 s (1 step) to 66 s (4 steps) on 16 vCPUs (AMD EPYC), summing to 2.1 min.", "PBE0 relaxation in a fixed cell for the elastic constants, 4 runs (2 atoms, 1,183 k-points): from 16 s (1 step) to 3.0 min (3 steps) on 16 vCPUs, summing to 6.2 min.", "r²SCAN single point for the elastic constants, 10 runs (2 atoms): from 2 s (1,183 k-points) to 10 s (10,935 k-points) on 4 vCPUs, summing to 60 s.", "r²SCAN single point for the elastic constants, 2 runs (2 atoms, 10,935 k-points): 11 to 16 s each on 16 vCPUs (AMD EPYC).", "PBE0 single point for the elastic constants, 4 runs (2 atoms, 1,800 k-points): 44 s to 2.0 min each on 16 vCPUs, summing to 4.9 min.", "Together these used 3.7 vCPU-hours."]}}